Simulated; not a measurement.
{"formula": "Gd11Y5O24", "space_group": "C2", "property": "vacancy", "of": {"defect": "Y vacancy", "site": ["Y", "2b", 0, 0.9346, 0.5], "charge": 0}, "method": {"name": "r²SCAN supercell, relaxed in a fixed cell", "program": "dft", "known_error": "In 25 pure metals the vacancy's energy was 0.3 eV from the measured one on average and up to 1.1 eV off, and five vacancies other than O's in compounds with a gap were 0.2 to 1.1 eV too low; no alloy or metallic compound was checked, and of magnetic compounds only two oxides, whose O vacancies were 0.3 and 0.9 eV too high."}, "notes": ["It is in a ferrimagnetic supercell of 80 atoms that repeats every 10.7 Å.", "In the compound the chemical potential of Y is at most its element's, and wherever it is lower, the vacancy costs less by as much.", "Only the neutral defect was calculated, though in a crystal with a gap a charged one may cost less.", "An element's sites are numbered in the order in which the structure lists them.", "The remaining notes are on the crystal's structure and ground state.", "The gap in r²SCAN is typically 20 to 30% too narrow, by our tests.", "r²SCAN can choose the wrong magnetic order, or give one to a crystal that really has none."], "caution": "Some of these results are doubtful; see the notes after them.", "values": {"formation_energy_with_its_atom_put_in_its_element_eV": 13.71, "the_same_with_no_atom_moved_eV": 15.54, "element_as": "hcp Y (space group P6_3/mmc, ferromagnetic in r²SCAN, unlike the real metal; the moments lower that metal by about 40 meV per Y atom)", "change_of_net_moment_muB": -1.0}, "structure": {"cell": {"a": 15.182, "b": 10.738, "c": 10.741, "beta": 134.95}, "sites": [["Gd", "2a", 0, -0.0003, 0], ["Gd", "2a", 0, 0.5, 0], ["Gd", "2b", 0, 0.4355, 0.5], ["Gd", "4c", 0.2173, 0.9673, 0.4679], ["Gd", "4c", 0.2181, 0.4677, 0.9682], ["Gd", "4c", 0.2495, 0.217, 0.7171], ["Gd", "4c", 0.2498, 0.7182, 0.7816], ["Y", "2b", 0, 0.9346, 0.5], ["Y", "4c", 0.0005, 0.217, 0.7499], ["Y", "4c", -0.0002, 0.7181, 0.2502], ["O", "4c", 0.0962, 0.0871, 0.4871], ["O", "4c", 0.0976, 0.3463, 0.9868], ["O", "4c", 0.0978, 0.5892, 0.7084], ["O", "4c", 0.0978, 0.8463, 0.2086], ["O", "4c", 0.1279, 0.8588, 0.7786], ["O", "4c", 0.1288, 0.0783, 0.9769], ["O", "4c", 0.1287, 0.3563, 0.4761], ["O", "4c", 0.1288, 0.5782, 0.2814], ["O", "4c", 0.1375, 0.816, 0.5175], ["O", "4c", 0.1394, 0.6204, 0.0179], ["O", "4c", 0.1396, 0.1202, 0.2616], ["O", "4c", 0.1396, 0.3155, 0.7608]], "relaxed_in": "r²SCAN", "starting_structure": "a guess, made by putting other elements into another crystal's structure, and relaxing or resizing it with learned potentials"}, "ground_state": {"method": "r²SCAN", "program": "dft", "energy_above_hull_meV_per_atom": 0, "magnetic_order": "ferrimagnetic"}, "notes_on_the_results": {"notes": ["Of the sites that DFT relaxed, the cheapest is Y1.", "Relaxing moves the nearest atoms: 6 O by between 0.22 Å inwards and 0.37 Å outwards. That counts only the distance from the site, and the whole move is up to 0.94 Å. The distances that shorten by 0.4 Å or more, to under 3.6 Å, are 1 O–O from 3.12 to 1.33 Å, 2 Gd–O from 4.05 to 3.49 Å, 2 Gd–O from 4.25 to 3.50 Å, 2 O–Y from 4.22 to 3.49 Å and 4 O–O from 3.52 to 3.08 Å.", "The crystal's gap in r²SCAN is 4.11 eV, and the vacancy leaves 1.0 empty states in it, about 1.2 eV above the valence band. Its filled levels lie up to about 0.2 eV above the valence band.", "Many real oxides, nitrides and halides trap a hole on one or two anions beside a cation's vacancy, and a functional without exact exchange tends to spread it. So such a vacancy's empty levels may lie much deeper in the gap, and nothing here shows that it is a shallow acceptor.", "A learned potential (PET-OMat) gave DFT its first guesses, and found no other low minimum by pushing the atoms around this vacancy. 23 further starting structures for DFT had a new bond between two of the vacancy's anions, or one anion moved into the empty site. One of the first kind gave the lowest form. Also relaxed: Y3 from a starting structure with bonded anions, 0.44 eV higher (its largest move is O's 1.49 Å and its shortest new contact is O–O at 1.34 Å); Y2 from a starting structure with bonded anions, 0.48 eV higher (its largest move is O's 1.55 Å and its shortest new contact is O–O at 1.34 Å); Y3 from a starting structure with bonded anions, 0.49 eV higher (its largest move is O's 1.54 Å and its shortest new contact is O–O at 1.34 Å); Y3 from a starting structure with bonded anions, 0.53 eV higher; Y3 from a starting structure with bonded anions, 0.55 eV higher; Y1 from a starting structure with bonded anions, 0.79 eV higher; Y3 from its first guess, 0.82 eV higher; Y2 from its first guess, 0.84 eV higher; Y3 from a starting structure with an anion in the empty site, 0.89 eV higher; Y2 from the undistorted crystal, 0.90 eV higher; Y1 from its first guess, 0.90 eV higher; Y3 from a starting structure with an anion in the empty site, 0.92 eV higher; and 4 more."]}, "run_times": {"this_property": ["The learned potential PET-OMat, relaxations of a supercell with a vacancy (79 atoms, 3 defect positions): 75 s on 16 vCPUs (AMD EPYC).", "r²SCAN relaxation in a fixed cell, 33 runs (4 k-points, spin-polarised): from 72 s (80 atoms, 5 steps) to 13 min (79 atoms, 32 steps) on 16 vCPUs, summing to 1.9 h.", "r²SCAN single point, 18 runs (spin-polarised): from 30 s to 91 s (both of those: 79 atoms, 4 k-points) on 16 vCPUs, summing to 17 min.", "r²SCAN single point (40 atoms, 2×2×2 k-mesh, spin-polarised): 56 s on 4 vCPUs (Intel Xeon).", "Together these used 35 vCPU-hours.", "Its runs, timed or not, include those on the perfect crystal, but not any shared ones behind its element's energy."]}}